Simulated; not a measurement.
{"formula": "SiSe2", "space_group": "I-42d", "property": "point defect", "of": {"defect": "Se vacancy"}, "method": {"name": "r²SCAN+rVV10 supercell at one k-point, searched from several starting structures in PBEsol, corrected for its size, and set against HSE06's band edges", "program": "VASP 6.6.1, with our DFT code for the band edges and the permittivity, and pydefect 0.10.1 for the correction", "known_error": "Seven anion vacancies' levels were 0.6 eV from measured ones on average; formation energies were 0.5 eV off for Schottky and Frenkel pairs, nearly all in halides, and a like calculation of neutral oxygen vacancies was 0.8 eV off."}, "notes": ["Charges from +2 to −2 were calculated, in a supercell of 48 atoms whose images lie 11.6 Å apart. There, at one mean-value k-point, away from Γ, VASP relaxed 14 defect structures with PBEsol, and then, with r²SCAN+rVV10, the best at each charge that the defect held. A relaxation stops, often at its first step in the second functional, once it is predicted to gain under 4 meV more in the first or 8 meV in the second, and that gain is counted. One that runs out of steps may have up to 50 meV left. The size correction (after Kumagai and Oba) uses a static permittivity of 7.8 to 8.6 by axis.", "The remaining notes are on the crystal's structure and ground state.", "The gap in r²SCAN+rVV10 is typically 20 to 30% too narrow, by our tests."], "caution": "Some of these results are doubtful; see the notes after them.", "values": {"host_band_gap_eV": 3.27, "stable_charges": [2, 0, -1, -2], "transition_levels": [{"charges": "+2/0", "above_valence_band_eV": 0.56, "below_conduction_band_eV": 2.71}, {"charges": "0/-1", "above_valence_band_eV": 2.35, "below_conduction_band_eV": 0.93}, {"charges": "-1/-2", "above_valence_band_eV": 2.65, "below_conduction_band_eV": 0.63}], "formation_energy_with_fermi_level_at_valence_band_top_eV": {"+2": 0.37, "+1": 1.65, "0": 1.49, "-1": 3.84, "-2": 6.49}, "formation_energy_with_fermi_level_in_mid_gap_eV": 1.49, "growth_for_these_energies": {"favours_the_defect": "most", "chemical_potentials_from_elements_at_0_K_eV": {"Se": -0.75}, "in_equilibrium_with": ["elemental Si"]}, "opposite_growth": {"chemical_potentials_from_elements_at_0_K_eV": {"Se": 0.0}, "in_equilibrium_with": ["elemental Se"], "adds_to_formation_energy_eV": 0.75}, "unpaired_electrons": {"+2": 0, "0": 0, "-1": 1, "-2": 0}, "capture_of_a_carrier": {"charge_before": -1, "captures": "hole", "zero_phonon_line_eV": 2.35, "relaxation_energy_eV": 0.57, "mean_phonon_energy_meV": 22, "huang_rhys_factor": 26.1, "classical_barrier_to_nonradiative_capture_eV": 1.39, "emission_peak_if_radiative_eV": 1.78, "emission_width_at_300_K_eV": 0.42}}, "structure": {"cell": {"a": 5.784, "c": 9.17}, "sites": [["Si", "4a", 0, 0, 0], ["Se", "8d", 0.2334, 0.25, 0.125]], "relaxed_in": "r²SCAN+rVV10", "starting_structure": "a calculated one from the Alexandria database"}, "ground_state": {"method": "r²SCAN+rVV10", "program": "our DFT code", "energy_above_hull_meV_per_atom": 0, "magnetic_order": "none"}, "notes_on_the_results": {"notes": ["Aligned by the mean electrostatic potential, HSE06's valence-band top lies 0.31 eV below r²SCAN+rVV10's, and its conduction-band bottom 0.23 eV above r²SCAN+rVV10's, whose gap is 2.74 eV with the supercell's settings. Unless it is said below, a deep level stays put while those edges move, so its depth changes by that edge's shift.", "The level (+2/0) takes more than one electron at once (negative U), and there the charge +1 lies 0.72 eV higher.", "At a charge of +2, one Si atom nearby moves 1.4 Å away from the site, and then has 4 Se at 2.25 to 2.59 Å, while one other Si atom moves 1.3 Å away from the site. At a charge of 0, its 2 nearest Si (at first 2.29 Å away) move about 0.35 Å inwards. At a charge of −1, with one unpaired electron and 73% of the atoms' spin on two Si and two Se, its 2 nearest Si (at first 2.29 Å away) move about 0.35 Å inwards. At a charge of −2, its 2 nearest Si (at first 2.29 Å away) move about 0.35 Å inwards.", "At a charge of −1 the defect can capture a hole from the valence-band top, which frees 2.35 eV. The atoms then move, by 7.8 amu^½ Å in mass-weighted distance, and give 0.57 eV to phonons, so the emission peaks at 1.78 eV. Of that relaxation, 0.07 eV is the correction for the cell's size, mostly for the ions' polarisation beyond it. The motion and its forces are only those within the cell. By the forces that set off that motion, the phonons' mean energy is 22 meV, and so the Huang–Rhys factor is 26. That makes the band 0.26 eV wide at half its height in the cold, and 0.42 eV at 300 K. The two states' parabolas cross 1.4 eV up, which is the classical barrier to capture without light. Any error in HSE06's gap passes into these energies. Stiff modes rule the phonons' mean energy, so the Huang–Rhys factor is a lower bound. In our tests in GaN, this method's emission peaks were 0.15 to 0.9 eV too low.", "With the Fermi level less than 0.03 eV below the conduction-band bottom its energy is below zero, so it would form until it had pushed the Fermi level back.", "Only the nearest neighbours are listed, so longer bonds may be left out. HSE06 often makes so wide a gap too narrow, by a few tenths of an eV or, in the widest, by over 2 eV, so levels may lie further from one edge or both than is given, and one just inside the true gap may be missed. The edges' error also passes into the formation energies of charged states, and of those with a shallow or localised carrier.", "Another form of this crystal is 4 meV per atom lower, so this one may be unstable to a distortion that this supercell can't hold."]}, "run_times": {"this_property": ["Our DFT code, r²SCAN single point, 2 runs (6 atoms): 6 s (75 k-points) and 8 s (245 k-points) on 4 vCPUs (AMD EPYC).", "Our DFT code, r²SCAN single point with band energies, 3 runs (6 atoms, 75 k-points): from 7 s (bands at 17 k-points) to 12 s (bands at 60 k-points) on 4 vCPUs (AMD EPYC), summing to 27 s.", "Our DFT code, HSE06 single point with band energies (6 atoms, 75 k-points, bands at 4 k-points): 46 s on 16 vCPUs (Intel Xeon).", "Our DFT code, r²SCAN single point with band energies (6 atoms, 5×5×5 k-mesh, bands at 4 k-points): 12 s on 4 vCPUs (Intel Xeon).", "Our DFT code, r²SCAN DFPT Γ-point phonons, permittivity and Born charges with their ground state (6 atoms, 5×5×5 k-mesh, further k-points of its own for the field's response): 9 s on 16 vCPUs (AMD EPYC).", "pydefect, finite-size charge corrections, 15 runs: 2 to 4 s each on 4 vCPUs, summing to 40 s.", "Its runs, timed or not, include those on the perfect crystal, and any on an element, but not those behind its hull of competing phases."]}}